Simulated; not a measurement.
{"formula": "PbCrTeO6", "space_group": "C2", "property": "magnetic ordering temperature, exchange couplings and magnons", "method": {"name": "r²SCAN fit to collinear orders' energies, with a classical Monte Carlo", "program": "The DFT code and UppASD 6.0.2", "known_error": "On insulators in our tests, it came within a quarter of the measured ordering temperature for 8 of 17, and was mostly too high."}, "notes": ["These values belong to the calculated collinear order, which may well not be the real one, and another order would have others.", "The couplings are from the energies of collinear orders, with the relaxed crystal held. 20 runs were made, in cells of up to 36 atoms. The k-meshes have 40 to 108 points.", "The model leaves out anisotropy, which can hold a collinear order against a small gain.", "The Curie–Weiss temperature is much rougher than an ordering temperature, and can have the wrong sign where couplings compete.", "A coupling's neighbours are the number of such pairs that an atom of its first site has, on average.", "With the same couplings, quantum spins S would have mean-field and Curie–Weiss temperatures (S + 1)/S times as large as these classical ones.", "For Cr, Mn, Fe and Ni, r²SCAN's couplings are about 1.2 to 2.2 times too strong (judging by Alaei et al., arXiv:2504.15764). Classical spins order too low, which partly hides that in the temperature.", "The values leave out spin–orbit coupling.", "The remaining notes are on the crystal's structure and ground state.", "r²SCAN can choose the wrong magnetic order, or give one to a crystal that really has none."], "caution": "Some of these results are doubtful; see the notes after them.", "structure": {"cell": {"a": 5.195, "b": 8.806, "c": 5.386, "beta": 91.21}, "sites": [["Pb", "2a", 0, 0, 0], ["Cr", "2b", 0, 0.6675, 0.5], ["Te", "2b", 0, 0.3258, 0.5], ["O", "4c", 0.1176, 0.4936, 0.6988], ["O", "4c", 0.1919, 0.1837, 0.7019], ["O", "4c", 0.1927, 0.7955, 0.7009]], "relaxed_in": "r²SCAN", "starting_structure": "a calculated one from the Alexandria database"}, "values": {"neel_temperature_K": null, "mean_field_temperature_K": null, "curie_weiss_temperature_K": -8.9, "model_keeps_the_order": false, "magnon_bandwidth_meV": null, "mean_spins_with_what_they_induce_μB": {"Cr": 2.0}, "chief_couplings": [{"pair": "Cr–Cr", "distance_Å": 5.11, "neighbours": 4, "spins": "half opposed", "J_meV": -0.68}, {"pair": "Cr–Cr", "distance_Å": 5.19, "neighbours": 2, "spins": "opposed", "J_meV": -1.33}, {"pair": "Cr–Cr", "distance_Å": 5.39, "neighbours": 2, "spins": "parallel", "J_meV": 0.66}, {"pair": "Cr–Cr", "distance_Å": 7.39, "neighbours": 4, "spins": "half opposed", "J_meV": 0.09}, {"pair": "Cr–Cr", "distance_Å": 7.4, "neighbours": 2, "spins": "opposed", "J_meV": 0.04}, {"pair": "Cr–Cr", "distance_Å": 7.47, "neighbours": 4, "spins": "half opposed", "J_meV": 0.36}, {"pair": "Cr–Cr", "distance_Å": 7.56, "neighbours": 2, "spins": "opposed", "J_meV": -0.04}]}, "ground_state": {"method": "r²SCAN", "program": "dft", "energy_above_hull_meV_per_atom": 18, "magnetic_order": "antiferromagnetic"}, "notes_on_the_results": {"notes": ["They are fitted to E = −Σ J e·e over pairs of unit vectors, so a positive J favours parallel spins. There are 7 couplings, out to 7.6 Å, which take in those of longer bonds. The fit misses the energies by 0.02 meV per spin, where those energies span 6.2 meV per spin.", "All of one atom's couplings add up to: Cr +4.01 meV. In such a sum each counts as positive where it favours this order. In the model, parallel spins lie 3.2 meV per spin above this order, with the structure held.", "Cooled in UppASD, the model ends in a spiral or canted state, 0.24 meV per spin below this order. That gain is 10.6% of the cooled state's energy. In that state the Cr–Cr pairs at 5.11 Å that are parallel in this order have a mean cosine of −0.14, and the Cr–Cr pairs at 7.47 Å that are opposed in this order have a mean cosine of +0.56.", "In a classical Monte Carlo (UppASD) the cooled state orders at 9.8 K, against 17 K in mean field. Since that state isn't the collinear order that was calculated, neither of its temperatures is given as a value.", "The remaining notes are on the crystal's structure and ground state.", "Without a U, the gap in r²SCAN of a compound with moments on an open d shell can be several times too narrow."]}, "run_times": {"this_property": ["r²SCAN single point, 20 runs (spin-polarised): from 10 s (18 atoms, 108 k-points) to 65 s (36 atoms, 48 k-points) on 16 vCPUs, summing to 10 min.", "UppASD, classical Heisenberg Monte Carlo temperature scan with the model's ground state (2 spins and 20 couplings per cell, supercells of some thousands of spins): 25 s on 16 vCPUs (AMD EPYC).", "Together these used 2.8 vCPU-hours."]}}